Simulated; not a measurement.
{"material": "amorphous SiO₂/largely crystalline HfO₂ with an oxide layer of 50% Ca and 50% Dy", "family": "dipole layers between amorphous silica and largely crystalline hafnia", "design": {"dopant": "Ca", "codopant": "Dy", "share": 50}, "added_cations_1e14_per_cm2": {"Ca": 3.63, "Dy": 3.63}, "method": "Learned potentials made this structure. NEP89 quenched the two films, and PET-MAD relaxed them, and then, with every mass set to 25 u, melted the middle of the stack at 5000 K, held it at 3200 K for 4.5 ps, cooled it to 1400 K in 9 ps and then to 100 K, and relaxed it. r²SCAN in our DFT code at 500 eV (PAW, Γ point, dipole correction) then relaxed it for up to 12 steps, towards 0.12 eV/Å. Atoms tagged 0 stayed where the potentials put them, and those tagged 2 moved as one body. The undoped stacks' and crystalline oxides' values were calculated beforehand in our DFT code, with the same PAW files. A threshold shift is the vacuum step of a blank, which is the same stack with a layer of HfO₂, less this stack's. The learned potential is poor for open 4f shells, so it melted Y in place of Dy, and only the DFT relaxation tells the two apart. There Dy is trivalent, with its 4f electrons held in the core, so their levels are left out of the gap.", "check_against_measurements": "This method missed its check: for six elements, differences between mean shifts were 0.32 V off, where 0.25 was allowed and predicting no change gives 0.44. That supports a large change's direction, and not its size. The other quantities are unchecked. No measured shift was compared for Ca. Measured with Dy alone, in other stacks: about −0.25 V from a 1 nm cap, of which an unknown share reached the interface (Van Elshocht et al., Journal of Vacuum Science and Technology B 27, 209, 2009).", "limits": "There is no silicon channel, gate metal or fixed charge, and the layer was put at the interface by hand. The potentials have no explicit long-range electrostatics. PET-MAD's energies favour large dipoles more than r²SCAN's do, so it probably exaggerates differences between layers. The slab's free faces can set its gap. The melt's height is fixed by an assumed volume for each oxide, which the added thickness mostly repeats.", "note": "This is one small glass. Its step scatters from glass to glass by 0.6 to 1.2 V, depending on the layer, so only the mean of many is a prediction. A state's shares are as our DFT code divides it among the atoms, and another division would give other shares.", "caution": "Some of these results are doubtful; see the notes after them.", "zero_of_the_shifts": "The blank only adds HfO₂ to HfO₂, which should shift nothing, yet its vacuum step lies 0.26 ± 0.05 V from that of the stack with no layer, for an unknown cause. So the zero of these shifts is unsure by about that much, and those from the blank were mostly more negative than the measured ones.", "threshold_shift_of_all_cells_V": {"mean": -0.68, "standard_error": 0.082, "cells": 128, "mean_from_the_stack_with_no_layer": -0.415}, "r2SCAN": {"vacuum_step_hafnia_less_silica_eV": -1.128, "slab_gap_eV": 4.337, "highest_filled_state_shares": {"O": 0.95, "Si": 0.0, "Hf": 0.03, "Dy": 0.01, "Ca": 0.0}, "lowest_empty_state_shares": {"O": 0.43, "Si": 0.01, "Hf": 0.51, "Dy": 0.04, "Ca": 0.01}, "threshold_shift_V": -0.443, "largest_force_left_eV_per_angstrom": 0.493, "dopants": {"Ca": {"effective_coordination_number": 4.68, "oxygen_bond_angstrom": 2.318, "share_of_its_oxygens_on_Si": 0.63, "share_of_its_oxygens_on_Hf": 0.37}, "Dy": {"effective_coordination_number": 4.83, "oxygen_bond_angstrom": 2.228, "share_of_its_oxygens_on_Si": 0.37, "share_of_its_oxygens_on_Hf": 0.74}}, "Si_O_Si_bridges": 42, "oxygens_on_one_Si": 12, "O_O_bonds": 0}, "structure_from_the_learned_potentials": {"cell_angstrom": [10.5, 10.5, 29.0], "elements": "O Si Si O O Si Si O O Si O O O O O O Si Si O O O O O Si O O O O O Si O O Si Si Si O O O O O Si O Si O O Si O Si O O O O O O Si Si Si O Si O Si O O O O O Si Si Si O O O O O O O Hf O O Hf Hf O Hf O Hf O O Hf O O O Hf O O Hf O Hf O O Hf O O O O Hf O O O Hf Hf O O O Hf O Hf O Hf O O O Hf O Hf O Hf O O O Hf O O Hf O O Hf O Hf O O O Hf O O O O O O Dy O O Ca O Ca O Dy Dy Dy O Ca Ca O", "tags": "011101101001001000001100111100000101100011010011010001100011010011011000122121121211212112122221111211222212211222212111211221121211122122112122111111111111111111", "positions_angstrom": [[3.617, 1.126, 7.437], [2.104, 0.321, 15.046], [6.858, 0.303, 11.454], [10.189, 1.386, 10.257], [2.63, 7.328, 5.61], [5.192, 5.876, 12.78], [2.608, 2.634, 11.272], [6.095, 4.151, 5.847], [9.142, 8.27, 10.507], [1.507, 3.139, 6.233], [9.418, 0.23, 6.064], [0.068, 9.996, 11.969], [2.141, 4.634, 5.994], [0.182, 6.115, 6.056], [6.011, 2.952, 10.24], [10.441, 2.784, 5.9], [6.279, 2.517, 6.037], [1.749, 6.162, 6.386], [7.219, 9.412, 6.915], [8.988, 1.961, 7.987], [3.78, 8.072, 18.119], [7.953, 9.932, 12.382], [2.459, 2.173, 5.336], [8.832, 9.543, 7.016], [5.904, 4.411, 12.407], [3.439, 8.716, 10.217], [1.201, 7.694, 9.864], [5.938, 6.534, 14.046], [9.32, 8.074, 6.62], [2.61, 7.685, 8.706], [4.846, 8.746, 6.377], [6.202, 2.205, 7.636], [6.778, 5.261, 6.837], [9.252, 9.065, 11.904], [9.443, 6.507, 6.992], [2.715, 9.811, 13.851], [6.521, 1.672, 12.351], [1.699, 2.822, 7.828], [9.465, 6.393, 8.623], [7.808, 2.2, 5.585], [10.122, 6.454, 12.915], [5.132, 6.895, 11.398], [3.26, 8.761, 6.153], [10.247, 6.12, 11.292], [5.09, 1.649, 5.321], [9.194, 1.832, 6.362], [2.884, 1.667, 9.95], [0.06, 1.15, 11.838], [9.324, 9.931, 8.515], [3.673, 5.498, 13.219], [3.969, 6.852, 9.019], [2.619, 8.9, 7.631], [6.53, 4.688, 8.337], [2.566, 9.777, 16.279], [5.632, 2.935, 11.805], [3.077, 2.262, 8.464], [6.088, 8.315, 7.283], [6.265, 6.781, 6.793], [10.164, 7.11, 9.944], [2.078, 4.073, 11.065], [3.602, 1.123, 5.806], [4.059, 2.494, 12.075], [8.343, 5.433, 6.493], [1.749, 6.509, 7.994], [7.678, 0.708, 10.098], [9.59, 1.778, 12.909], [5.746, 3.326, 8.714], [9.038, 0.891, 9.222], [4.845, 7.869, 10.04], [5.972, 8.356, 8.916], [3.092, 10.142, 5.303], [4.138, 3.494, 8.564], [4.144, 9.738, 19.882], [0.318, 7.94, 21.673], [0.367, 9.692, 23.628], [9.501, 6.107, 19.821], [1.733, 9.69, 22.153], [1.25, 7.741, 17.799], [6.586, 0.881, 17.93], [6.982, 2.683, 22.172], [0.184, 7.784, 19.536], [5.57, 0.938, 21.683], [9.36, 4.606, 15.691], [3.904, 3.868, 16.814], [9.574, 4.434, 23.264], [9.212, 5.508, 13.816], [8.426, 9.688, 23.694], [0.194, 4.434, 19.514], [1.669, 4.442, 18.111], [8.093, 4.433, 21.885], [6.684, 4.564, 18.001], [6.982, 6.184, 22.171], [3.168, 9.688, 23.688], [8.428, 6.187, 23.693], [1.733, 2.689, 22.151], [6.694, 9.62, 19.902], [5.281, 7.974, 19.519], [3.935, 0.9, 18.026], [9.168, 0.477, 18.409], [6.985, 9.685, 22.167], [1.207, 9.662, 19.879], [4.286, 5.939, 19.212], [5.612, 2.683, 23.644], [5.566, 4.433, 21.685], [1.732, 6.19, 22.153], [2.848, 7.94, 21.869], [9.396, 4.626, 17.808], [8.096, 7.935, 21.88], [9.572, 7.936, 23.263], [5.523, 4.401, 19.625], [6.725, 6.233, 20.045], [5.568, 7.929, 21.685], [8.426, 2.683, 23.697], [9.574, 0.937, 23.262], [5.612, 6.182, 23.644], [2.717, 9.81, 18.305], [0.316, 4.439, 21.672], [5.351, 0.921, 19.525], [1.436, 1.113, 18.016], [7.972, 9.702, 15.877], [0.369, 2.689, 23.629], [2.852, 2.673, 18.104], [6.717, 2.646, 20.032], [4.315, 4.437, 23.266], [5.611, 9.686, 23.634], [2.662, 6.264, 18.023], [3.157, 6.335, 16.034], [2.85, 0.938, 21.867], [9.536, 2.778, 19.66], [4.315, 7.936, 23.266], [1.547, 6.251, 19.977], [6.51, 7.787, 17.88], [0.189, 1.112, 19.552], [2.846, 4.442, 21.869], [0.368, 6.187, 23.63], [7.719, 9.66, 17.865], [0.321, 0.943, 21.671], [4.316, 0.936, 23.264], [0.75, 4.522, 15.45], [1.55, 2.715, 20.022], [8.099, 0.936, 21.877], [8.039, 6.261, 18.351], [3.169, 2.689, 23.68], [3.169, 6.19, 23.685], [8.614, 2.758, 15.881], [0.489, 0.082, 15.02], [5.562, 9.91, 11.266], [1.122, 6.785, 13.417], [2.11, 7.958, 15.046], [2.561, 1.86, 15.159], [9.321, 7.921, 13.067], [2.349, 6.157, 11.443], [4.227, 2.852, 19.556], [3.413, 10.331, 11.761], [1.629, 1.591, 12.087], [2.721, 4.094, 14.95], [9.072, 0.886, 14.802], [8.009, 2.602, 18.122], [9.026, 8.155, 18.455], [5.507, 5.697, 16.275], [7.699, 7.729, 14.702], [8.038, 6.16, 16.257]]}, "structure_after_r2SCAN": {"cell_angstrom": [10.5, 10.5, 29.0], "elements": "O Si Si O O Si Si O O Si O O O O O O Si Si O O O O O Si O O O O O Si O O Si Si Si O O O O O Si O Si O O Si O Si O O O O O O Si Si Si O Si O Si O O O O O Si Si Si O O O O O O O Hf O O Hf Hf O Hf O Hf O O Hf O O O Hf O O Hf O Hf O O Hf O O O O Hf O O O Hf Hf O O O Hf O Hf O Hf O O O Hf O Hf O Hf O O O Hf O O Hf O O Hf O Hf O O O Hf O O O O O O Dy O O Ca O Ca O Dy Dy Dy O Ca Ca O", "tags": "011101101001001000001100111100000101100011010011010001100011010011011000122121121211212112122221111211222212211222212111211221121211122122112122111111111111111111", "positions_angstrom": [[3.617, 1.126, 7.437], [2.196, 0.278, 14.926], [7.018, 0.354, 11.505], [10.439, 1.356, 10.098], [2.63, 7.328, 5.61], [5.41, 5.9, 12.616], [2.73, 2.643, 11.276], [6.095, 4.151, 5.847], [9.2, 8.289, 10.485], [1.507, 3.139, 6.233], [9.418, 0.23, 6.064], [0.172, 10.032, 11.899], [2.141, 4.634, 5.994], [0.182, 6.115, 6.056], [6.025, 2.885, 10.221], [10.441, 2.784, 5.9], [6.279, 2.517, 6.037], [1.749, 6.162, 6.386], [7.219, 9.412, 6.915], [8.988, 1.961, 7.987], [3.987, 7.954, 17.851], [8.099, 9.94, 12.432], [2.459, 2.173, 5.336], [8.832, 9.543, 7.016], [6.1, 4.407, 12.35], [3.546, 8.646, 10.365], [1.238, 7.805, 9.793], [6.13, 6.542, 13.889], [9.32, 8.074, 6.62], [2.61, 7.685, 8.706], [4.846, 8.746, 6.377], [6.202, 2.205, 7.636], [6.778, 5.261, 6.837], [9.383, 9.075, 11.879], [9.443, 6.507, 6.992], [2.792, 9.784, 13.746], [6.679, 1.721, 12.404], [1.699, 2.822, 7.828], [9.465, 6.393, 8.623], [7.808, 2.2, 5.585], [10.289, 6.415, 12.763], [5.452, 6.863, 11.244], [3.26, 8.761, 6.153], [10.394, 6.117, 11.144], [5.09, 1.649, 5.321], [9.194, 1.832, 6.362], [2.99, 1.671, 9.961], [0.202, 1.181, 11.706], [9.324, 9.931, 8.515], [3.865, 5.574, 12.934], [3.969, 6.852, 9.019], [2.619, 8.9, 7.631], [6.53, 4.688, 8.337], [2.52, 9.649, 16.113], [5.765, 2.933, 11.806], [3.077, 2.262, 8.464], [6.088, 8.315, 7.283], [6.265, 6.781, 6.793], [10.217, 7.154, 9.878], [2.172, 4.072, 11.09], [3.602, 1.123, 5.806], [4.168, 2.553, 12.132], [8.343, 5.433, 6.493], [1.749, 6.509, 7.994], [7.878, 0.78, 10.193], [9.653, 1.884, 12.634], [5.746, 3.326, 8.714], [9.156, 0.906, 9.21], [4.906, 7.81, 10.018], [5.972, 8.356, 8.916], [3.092, 10.142, 5.303], [4.138, 3.494, 8.564], [4.55, 9.668, 19.547], [0.684, 7.829, 21.302], [0.732, 9.58, 23.257], [9.92, 5.967, 19.47], [2.098, 9.578, 21.782], [1.44, 7.366, 17.287], [6.981, 0.809, 17.587], [7.347, 2.571, 21.8], [0.559, 7.629, 19.142], [5.936, 0.826, 21.312], [9.662, 4.508, 15.383], [4.413, 3.754, 16.102], [9.939, 4.322, 22.892], [9.376, 5.393, 13.542], [8.791, 9.576, 23.322], [0.65, 4.257, 19.138], [2.177, 4.183, 17.713], [8.458, 4.321, 21.514], [7.101, 4.441, 17.675], [7.347, 6.072, 21.8], [3.534, 9.576, 23.316], [8.793, 6.076, 23.322], [2.098, 2.577, 21.779], [7.071, 9.512, 19.538], [5.634, 7.862, 19.138], [4.397, 0.684, 17.524], [9.556, 0.4, 18.067], [7.35, 9.573, 21.796], [1.568, 9.517, 19.506], [4.747, 5.792, 18.653], [5.977, 2.572, 23.273], [5.931, 4.321, 21.314], [2.097, 6.078, 21.782], [3.213, 7.828, 21.498], [9.818, 4.507, 17.469], [8.461, 7.823, 21.509], [9.937, 7.824, 22.892], [5.901, 4.256, 19.26], [7.091, 6.139, 19.684], [5.933, 7.817, 21.313], [8.792, 2.571, 23.326], [9.939, 0.825, 22.891], [5.978, 6.07, 23.273], [3.102, 9.776, 18.049], [0.681, 4.327, 21.301], [5.727, 0.853, 19.131], [1.871, 1.048, 17.743], [8.254, 9.632, 15.614], [0.734, 2.577, 23.258], [3.368, 2.466, 17.241], [7.074, 2.53, 19.683], [4.68, 4.325, 22.894], [5.976, 9.574, 23.263], [2.993, 6.072, 17.674], [3.447, 6.192, 15.689], [3.215, 0.826, 21.496], [9.908, 2.684, 19.316], [4.68, 7.824, 22.894], [1.967, 6.11, 19.587], [6.835, 7.699, 17.512], [0.581, 1.036, 19.22], [3.211, 4.33, 21.498], [0.733, 6.076, 23.259], [8.105, 9.587, 17.589], [0.686, 0.831, 21.3], [4.681, 0.824, 22.893], [1.053, 4.449, 15.074], [1.867, 2.621, 19.756], [8.464, 0.824, 21.506], [8.433, 6.139, 18.041], [3.534, 2.577, 23.309], [3.534, 6.079, 23.314], [8.815, 2.716, 15.569], [0.596, 0.367, 14.792], [5.708, 10.023, 11.284], [1.289, 6.725, 13.26], [2.205, 7.793, 14.999], [2.863, 1.76, 15.253], [9.528, 7.897, 12.993], [2.455, 6.197, 11.3], [4.636, 2.75, 18.874], [3.569, 10.343, 11.758], [1.756, 1.6, 12.087], [3.016, 4.132, 14.466], [9.109, 0.878, 14.477], [8.4, 2.508, 17.793], [9.376, 8.055, 18.168], [5.832, 5.578, 16.022], [7.865, 7.723, 14.564], [8.429, 6.097, 15.975]]}, "notes_on_the_results": {"known_limit": "Where our DFT code holds a lanthanide's 4f shell in the core, it uses pslibrary's PAW files with an added f projector. That projector was set by agreement with VASP, so a repeat in VASP isn't wholly independent. "}, "run_times": ["melt and quench of 2 cells with the learned potential PET-MAD, 64 runs (162 atoms): 2,986 to 5,353 s each on 4 vCPUs (AMD EPYC, Intel Xeon).", "r²SCAN relaxation in our DFT code, 128 runs (162 atoms): 137 to 1,012 s each on 16 vCPUs (AMD EPYC, Intel Xeon).", "HSE06 single point in our DFT code, 4 runs (162 atoms): 480 to 729 s each on 16 vCPUs (AMD EPYC)."]}